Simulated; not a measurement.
{"formula": "Y4Al2O9", "space_group": "P2_1/c", "property": "point defect", "of": {"defect": "Cl on O's site", "site": ["O", "4e", 0.0777, 0.506, 0.3932]}, "method": {"name": "HSE06 supercell at one k-point, with the atoms held where r²SCAN left them after a search in PBEsol, and corrected for its size", "program": "VASP 6.6.1, with our DFT code for the band gap and the permittivities, and pydefect 0.10.1 for the correction", "known_error": "Twenty donors' levels were 0.13 eV from measured ones on average, but the eight deeper than 0.1 eV were 0.3 off and the worst 1.2."}, "notes": ["Only the nearest neighbours are listed, so longer bonds may be left out.", "The remaining notes are on the crystal's structure and ground state.", "The gap in r²SCAN is typically 20 to 30% too narrow, by our tests."], "caution": "Some of these results are doubtful; see the notes after them.", "values": {"host_band_gap_eV": 6.04, "stable_charges": null, "transition_levels": [{"charges": "+1/-1", "above_valence_band_eV": null, "below_conduction_band_eV": null}]}, "structure": {"cell": {"a": 7.373, "b": 10.47, "c": 11.136, "beta": 108.53}, "sites": [["Y", "4e", 0.0232, 0.0956, 0.3064], ["Y", "4e", 0.1624, 0.621, 0.5845], ["Y", "4e", 0.3394, 0.1272, 0.9382], ["Y", "4e", 0.476, 0.6098, 0.2146], ["Al", "4e", 0.217, 0.1798, 0.6277], ["Al", "4e", 0.3459, 0.6777, 0.886], ["O", "4e", 0.0738, 0.2349, 0.4807], ["O", "4e", 0.0777, 0.506, 0.3932], ["O", "4e", 0.2115, 0.0171, 0.653], ["O", "4e", 0.2107, 0.7366, 0.2526], ["O", "4e", 0.2309, 0.2387, 0.2687], ["O", "4e", 0.304, 0.5185, 0.8389], ["O", "4e", 0.3628, 0.731, 0.0378], ["O", "4e", 0.4334, 0.2391, 0.6163], ["O", "4e", 0.436, 0.5074, 0.608]], "relaxed_in": "r²SCAN", "starting_structure": "a measured one from the Crystallography Open Database"}, "ground_state": {"method": "r²SCAN", "program": "our DFT code", "energy_above_hull_meV_per_atom": 20, "magnetic_order": "none"}, "notes_on_the_results": {"notes": ["Charges from +1 to −1 were calculated, in a supercell of 120 atoms whose images lie 11.2 Å apart. There, at one mean-value k-point, away from Γ, VASP relaxed 13 defect structures with PBEsol, and then, with r²SCAN, the best at each charge that the defect held. A relaxation stops, often at its first step in the second functional, once it is predicted to gain under 4 meV more in the first or 8 meV in the second, and that gain is counted. One that runs out of steps may have up to 50 meV left. The size correction (after Kumagai and Oba) uses a static permittivity of 11.9 to 15.7 by axis. Of three sites it is on the one that is lowest at a charge of +1, by 0.86 and 1.69 eV in PBEsol. Its other charges were started only there, and on another site its levels may differ. Of the nine sites that O has, only three were calculated.", "VASP then ran HSE06 on four of the defect's structures and on the perfect cell, with the atoms held. Those are the states that were stable in r²SCAN or might become so, and the hybrid hasn't tested any other charge. The valence-band top is the perfect cell's highest level, moved by r²SCAN's step from its k-point to the true top, and the gap of 6.0 eV is HSE06's by our DFT code.", "As the Fermi level rises through the gap, the defect's charge seems to go from +1 to −1. (+1/−1) isn't settled: at a charge of 0, the study in r²SCAN, with self-interaction taken out, traps its electron, and the hybrid binds it less than that study does, and by under 0.6 eV if at all, on a structure from that study. Whatever that state's energy, the charges +1 and −1 cross 5.44 eV above the valence-band top and 0.60 eV below the conduction-band bottom, so the donor level is at least that deep. The charge of −1 may not be stable at all, since the state at a charge of 0 may lie lower.", "Counting from the valence-band top, the study from r²SCAN's energies, in the same gap, has (+1/0) at 5.22 eV; (0/−1) unsettled at 5.68 eV. That study's energy at a charge of 0 isn't plain r²SCAN's, whose self-interaction tends to spread a carrier. The trapped electron's energy is taken from its orbital, as calculated in the same structure without that carrier. Not all of that study's levels are settled.", "At a charge of +1, it has 4 Y at 2.64 to 2.71 Å and 5 O at 3.00 to 3.21 Å, where O had 4 Y at 2.29 to 2.35 Å and 5 O at 2.95 to 3.20 Å. At a charge of −1, it has 4 Y at 2.65 to 2.74 Å and 6 O at 3.02 to 3.21 Å, where O had 4 Y at 2.29 to 2.35 Å and 5 O at 2.95 to 3.20 Å.", "With self-interaction taken out, the study in r²SCAN traps an electron 0.82 eV from the conduction-band bottom, at a charge of 0. Methods can differ by half an eV or more on such a carrier, even on one structure.", "These further numbers aren't settled. A state at a charge of 0 isn't counted, since a carrier is bound less than in r²SCAN with its self-interaction taken out. If it is counted, then by HSE06's own states, at +1, 0 and −1, the metastable (+1/0) lies 0.51 eV below the conduction-band bottom.", "HSE06 often makes so wide a gap too narrow, by a few tenths of an eV or, in the widest, by over 2 eV, so levels may lie further from one edge or both than is given, and one just inside the true gap may be missed."]}, "run_times": {"this_property": ["Our DFT code, r²SCAN single point (60 atoms, 12 k-points): 19 s on 4 vCPUs (AMD EPYC 9R45).", "Our DFT code, HSE06 single point with band energies (60 atoms, 6 k-points, bands at 1 k-point): 3.1 min on 32 vCPUs (AMD EPYC).", "Our DFT code, r²SCAN single point with band energies (60 atoms, 24 k-points, bands at 4 k-points): 19 s on 16 vCPUs (AMD EPYC).", "Our DFT code, r²SCAN DFPT Γ-point phonons, permittivity and Born charges with their ground state (60 atoms, 12 k-points, further k-points of its own for the field's response): 4.7 min on 16 vCPUs (AMD EPYC).", "pydefect, finite-size charge corrections, 21 runs: 2 to 7 s each on 4 vCPUs, summing to 61 s.", "Its runs, timed or not, include those on the perfect crystal, and the semilocal search for the defect's structures."]}}